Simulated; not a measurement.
{"formula": "LuPd2Si2", "space_group": "I4/mmm", "property": "surface energy and work function", "of": {"face": "(0 0 1)", "terminations": ["Lu, with Si at 1.14 Å beneath it as cut", "Si, with 2 Pd at 1.34 Å beneath it as cut"]}, "method": {"name": "r²SCAN on a slab", "program": "dft", "known_error": "In our r²SCAN tests, work functions were 0.2 eV too low on average and up to 0.7 (37 faces of 16 crystals), and five elements' mean surface energies within 21% of measurement; compounds' are untested."}, "notes": ["The surface stress is rough: in our test on one face of a metal, it went from 0.8 to 1.9 N/m with the mesh and the thickness.", "The cut breaks 24.1 Lu–Pd (3.21 Å), 24.1 Lu–Si (3.10 Å) and 6.0 Si–Si (2.29 Å) bonds per nm², for the two new faces together.", "The slab's two sides differ, so its energy and stress are their means, and any pair of numbers is in the order of the terminations.", "The slab is bare and stoichiometric. A learned potential (PET-OMat) chose its cut and starting positions, from which r²SCAN relaxed it, with its middle held. A reconstruction may have been missed, and no other thickness was tried."], "values": {"mean_surface_energy_J_per_m2": 1.8, "work_function_eV": [3.06, 4.55], "mean_tensile_surface_stress_averaged_over_directions_N_per_m": 0.1, "outer_atoms_move_out_from_slab_middle_A": [{"Lu": -0.38}, {"Si": -0.13}]}, "structure": {"cell": {"a": 4.077, "c": 9.932}, "sites": [["Lu", "2a", 0, 0, 0], ["Pd", "4d", 0, 0.5, 0.25], ["Si", "4e", 0, 0, 0.385]], "relaxed_in": "r²SCAN", "starting_structure": "a calculated one from the Materials Project", "slab": {"atoms": 15, "thickness_A": 14.9, "surface_cell": {"a": 4.08, "b": 4.08, "gamma": 90.0}}}, "ground_state": {"method": "r²SCAN", "program": "dft", "energy_above_hull_meV_per_atom": 0, "magnetic_order": "none"}, "notes_on_the_results": {"notes": ["Another cut of this face gives 1.65 J/m², as the mean of its two sides.", "Another cut of this face gives 1.9 J/m²."]}, "run_times": {"this_property": ["The learned potential PET-OMat, first guess at the structure, which DFT may not use (5 atoms): 9 s on 4 vCPUs (AMD EPYC).", "The learned potential PET-OMat, screening and relaxations of candidate slabs, 3 runs (at most 112 atoms): from 28 s (1 face) to 1.9 min (12 faces) on 16 vCPUs (AMD EPYC), summing to 2.9 min.", "r²SCAN relaxation in a fixed cell, 6 runs (cell with vacuum, 5 steps): from 18 s (15 atoms, 81 k-points) to 87 s (30 atoms, 45 k-points) on 16 vCPUs (Intel Xeon), summing to 6.5 min.", "r²SCAN single point, 8 runs: from 28 s (10 atoms, 1,400 k-points) to 2.0 min (30 atoms, 98 k-points, cell with vacuum) on 16 vCPUs (Intel Xeon), summing to 9.2 min.", "r²SCAN single point, 4 runs: from 22 s (5 atoms, 14×14×14 k-mesh) to 89 s (5 atoms, 2,548 k-points) on 4 vCPUs (Intel Xeon), summing to 4.4 min.", "Together these used 5.2 vCPU-hours.", "These runs were for 6 cuts of its faces together."]}}